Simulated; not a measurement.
{"formula": "LaPd3", "space_group": "Pm-3m", "property": "relaxed structure and ground state", "method": {"name": "PBE", "program": "dft", "in_general": "The crystal is relaxed with density functional theory in a plane-wave PAW code, using PBE, a GGA functional, with spin. DFT starts from a learned potential's guess (PET-MAD or PET-OMat) where that lies near the starting structure, and from the starting structure too where the guess goes far. A few collinear magnetic orders are tried wherever a moment survives, and the relaxation keeps the starting symmetry unless such an order lowers it. All this is at 0 K, for perfectly ordered crystals, without zero-point energy, spin–orbit coupling, a Hubbard U or long-range dispersion forces."}, "structure": {"cell": {"a": 4.231}, "sites": [["La", "1a", 0, 0, 0], ["Pd", "3c", 0, 0.5, 0.5]], "relaxed_in": "PBE", "starting_structure": "a measured one from the Crystallography Open Database", "before_relaxation": {"space_group": "Pm-3m", "cell": {"a": 4.228}, "sites": [["La", "1a", 0, 0, 0], ["Pd", "3c", 0, 0.5, 0.5]]}}, "values": {"volume_Å3_per_atom": 18.93, "density_g_per_cm3": 10.05, "formation_energy_eV_per_atom": -0.796, "band_gap_eV": 0.0, "magnetic_order": "none"}, "measured": ["Measured at an unlisted temperature: a = 4.228 Å (Croft and Levine, Journal of Applied Physics 53, 2122, 1982; COD 1523422). The relaxed volume is 0.2% larger."], "notes_on_the_results": {"notes": ["Relaxed LaPd₃: space group Pm-3m, 4 atoms in the primitive cell, 18.93 Å³ per atom, 10.05 g/cm³", "Neighbours: La has 12 Pd at 2.99 Å [cuboctahedron]. Pd has 4 La at 2.99 Å and 8 Pd at 2.99 Å [cuboctahedron].", "Formation energy: −0.796 eV per atom, from double hcp La (space group P6_3/mmc) and fcc Pd (space group Fm-3m).", "Magnetism: no moments. No lower state came from starting with parallel spins.", "Band gap (PBE): none, so it is a metal. The density of states at the Fermi level, averaged over about 0.1 eV, is 0.25 per eV per atom."]}, "run_times": {"this_calculation": ["PBE single point, 4 runs (4 atoms): from 3 s (128 k-points, spin-polarised) to 4 s (500 k-points, spin-polarised, light settings) on 4 vCPUs (AMD EPYC), summing to 14 s.", "PBE relaxation, 2 runs (4 atoms): 5 s (500 k-points, 5 steps) and 7 s (2,916 k-points, 2 steps) on 4 vCPUs (AMD EPYC).", "PBE single point with band energies (4 atoms, 9×9×9 k-mesh, bands at 118 k-points): 5 s on 4 vCPUs (AMD EPYC).", "Together these used 2.1 vCPU-minutes."]}}